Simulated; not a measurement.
{"material": "amorphous La₆₁Si₃₉ oxide", "nominal_atomic_percent": {"La": 22.63, "O": 62.89, "Si": 14.47}, "how_its_cells_were_made": "The learned potential PET-MAD-S 1.6 cooled 6 melts of about 97 atoms (starting temperature 3800 to 4200 K) at 84 to 92 K/ps, with its pressure corrected to DFT's, to 45% of their starting temperature, and then to 300 K in a few ps. VASP, in r²SCAN+rVV10 without spin, then relaxed each glass's atoms and volume at 0 K. Springs kept the hot anions from pairing. So fast a quench leaves more disorder than a real glass has, and the composition may really crystallise or unmix.", "cell": "Number 1 of 6. One cell's values scatter about the glass's.", "atoms_in_the_cell": {"La": 22, "O": 61, "Si": 14}, "structure": {"method": "A learned potential's quench, last relaxed in r²SCAN+rVV10 by our DFT code.", "cubic_cell_side_angstrom": 11.302, "positions_angstrom": {"La": [[8.7, 1.98, 4.81], [4.62, 4.49, 7.31], [0.5, 3.48, 5.79], [6.65, 11.22, 2.69], [10.73, 0.34, 2.26], [0.64, 9.88, 8.12], [3.54, 2.03, 1.45], [1.9, 6.75, 6.6], [3.07, 9.48, 3.35], [3.32, 1.5, 4.92], [9.06, 8.96, 4.97], [1.82, 6.24, 11.12], [7.95, 2.95, 8.8], [3.47, 5.13, 3.59], [0.41, 1.63, 10.26], [7.12, 7.84, 8.62], [6.2, 10.96, 6.51], [4.6, 9.53, 10.96], [8.56, 5.9, 3.21], [0.36, 3.71, 2.07], [8.67, 10.22, 10.86], [5.52, 4.86, 0.36]], "O": [[4.02, 0.46, 6.94], [10.71, 2.41, 3.76], [10.29, 3.28, 9.04], [3.0, 6.19, 8.74], [10.06, 0.12, 9.08], [1.23, 8.48, 10.23], [5.29, 3.48, 2.57], [1.86, 10.96, 10.0], [11.18, 10.41, 0.27], [4.34, 6.89, 6.38], [1.2, 9.64, 5.86], [4.05, 7.07, 10.99], [6.37, 6.39, 1.93], [8.58, 6.41, 5.47], [5.24, 7.27, 4.05], [1.58, 11.24, 3.81], [7.26, 1.07, 10.15], [9.43, 3.95, 6.28], [4.68, 8.38, 8.83], [9.91, 10.09, 6.93], [10.85, 5.95, 9.81], [2.36, 3.07, 3.48], [7.71, 10.24, 8.27], [0.92, 1.0, 6.12], [9.35, 4.26, 1.83], [4.86, 3.82, 5.05], [0.64, 4.87, 7.72], [6.61, 8.41, 6.28], [4.51, 9.44, 5.27], [2.41, 9.65, 1.02], [8.48, 1.15, 7.14], [1.93, 7.25, 4.0], [10.51, 7.66, 3.53], [9.95, 2.1, 0.55], [5.57, 5.89, 9.27], [4.7, 0.53, 9.46], [10.45, 10.92, 4.51], [7.42, 4.02, 4.18], [4.13, 0.37, 3.13], [9.4, 8.2, 9.51], [1.06, 4.03, 10.36], [7.54, 8.28, 3.24], [5.06, 2.68, 10.85], [7.11, 4.74, 7.2], [3.25, 4.67, 1.18], [5.39, 0.34, 0.6], [5.22, 8.97, 2.06], [6.18, 1.7, 4.51], [7.69, 3.62, 11.24], [1.3, 1.73, 1.07], [9.06, 6.13, 7.98], [2.52, 4.75, 5.8], [11.29, 7.63, 7.73], [8.71, 10.61, 1.76], [7.67, 10.86, 4.79], [7.95, 1.99, 2.23], [0.75, 6.21, 1.87], [0.15, 5.27, 4.16], [5.72, 2.27, 7.83], [6.77, 8.92, 10.65], [3.16, 2.64, 8.19]], "Si": [[10.2, 7.04, 8.76], [9.04, 11.09, 7.84], [6.11, 7.78, 2.72], [5.2, 7.99, 5.57], [0.05, 4.49, 9.17], [4.29, 1.51, 8.16], [8.64, 2.95, 1.1], [1.33, 9.85, 11.11], [8.53, 5.27, 6.61], [5.73, 1.23, 10.58], [6.01, 3.26, 4.02], [0.49, 6.69, 3.41], [4.29, 6.91, 9.38], [0.65, 11.01, 5.15]]}}, "density": {"method": "The volume that VASP's r²SCAN+rVV10 gave after the learned potential's quench.", "known_error": "It was 4% from the measured density (root mean square) in 45 oxide glasses and dense films.", "g_per_cm3": 5.09}, "thermal_conductivity": {"method": "Calculated by the harmonic theory of Allen and Feldman, in r²SCAN+rVV10 without spin, by our plane-wave PAW DFT code. That relaxed the cell's atoms again at its volume, to 0.003 eV/Å, and found its force constants by perturbation theory, at 500 eV and Γ. They were interpolated to 4×4×4 wavevectors, with the long-ranged forces of the Born charges. A mode's diffusivity sums its couplings to the others by the heat flux, and we gave that sum's delta function a Gaussian's standard deviation of 1 meV, which is four spacings of the lower half of the modes. The modes have Bose–Einstein statistics, and the structure is frozen at every temperature. Anharmonicity, the long free paths of sound waves, any electrons' heat and a film's interfaces are left out.", "known_error": "It usually reads low, and it failed its check on films. For about 55 bulk oxide glasses at room temperature, it gave a median 0.8 of the measured value, and 0.65 to 1.1 for eight in ten. About a quarter of those were measured as diffusivities, which we multiplied by our own heat capacities. For 19 oxide and nitride films the median was 0.8 too, but that range was 0.5 to 1.6, and it predicted the changes between one laboratory's films no better than assuming none. In–Zn and In–Ga–Zn oxides read 0.45 to 0.75, and no oxide of Hf or Zr could be checked. Other temperatures are nearly unchecked, and the cold values can be much lower still, as Si₃N₄'s was at 100 K.", "at_300_k_w_per_m_k": 0.591, "along_x_y_and_z_at_300_k_w_per_m_k": [0.59, 0.559, 0.623], "by_temperature_w_per_m_k": {"100 K": 0.339, "150 K": 0.441, "200 K": 0.509, "250 K": 0.557, "300 K": 0.591, "400 K": 0.636, "500 K": 0.663, "600 K": 0.68}}, "dielectric_response": {"method": "Perturbation theory in r²SCAN+rVV10 by our DFT code, on a shifted 2×2×2 mesh, with the ions' part from the harmonic modes at Γ. One soft mode can dominate that part in a cell.", "known_error": "These weren't themselves checked against measurements. In 356 oxide cells both constants were a median 2% above those of a method in VASP, whose static constant erred by about 25% against measured oxides. That one was 1.6 to 1.8 times too high for five of nine films with much La or Zr, and only 0.4 to 0.6 of the four highest measured constants, those of Nb₂O₅, SrTa₂O₆, LaLuO₃ and a bismuth borate.", "electronic_dielectric_constant": 3.5, "static_dielectric_constant": 15.1, "mean_born_charges_e": {"La": 4.02, "O": -2.18, "Si": 3.16}}, "run_times": ["r²SCAN+rVV10 relaxation, perturbation theory with a field and Allen–Feldman sums in our DFT code (97 atoms): 514 s on 16 vCPUs (AMD EPYC)."]}